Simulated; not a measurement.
{"formula": "C12H9Cl2N3O4", "space_group": "P-1", "property": "orbital make-up of the electronic states", "method": {"name": "r²SCAN+rVV10, with Löwdin's projections of the states", "program": "our DFT code", "known_error": "In our tests on 61 crystals, our DFT code and VASP agreed within 0.05 eV on a centre and 1 point on a share nine times in ten, but another choice of orbitals often changes a share by 10 to 60% of itself, and typically moves a centre by 0.1 eV, or by 0.3 for an early metal's d and 0.7 for a metal's p."}, "notes": ["Our DFT code projects the states on free atoms' orbitals, made orthogonal by Löwdin's method, and our own script averages over energy, so counts and shares are approximate.", "A shell's centre is the mean energy of the middle 80% of its filled states, over all its element's atoms, and its marks are the means around their 10% and 90% points. Its count includes its share of the bonds, so a formally empty shell has one too.", "Energies are from the valence-band top, and states are counted down to −12 eV. A shell may have gaps between its marks, so its centre is a mean and needn't be a level. Weight in a distant band can pull a mark far out, and the centre too.", "The shares of the highest filled and the lowest empty state are means over any states that are degenerate with them. Those within 0.3 eV can differ, since a flatter band nearby can outweigh that state.", "The rest of the states lies in shells that aren't named, such as most elements' outer s, or in no orbital, as between the atoms.", "The remaining notes are on the crystal's structure and ground state.", "In a crystal of molecules, the gap in r²SCAN+rVV10 was typically 35 to 45% narrower than by G₀W₀ in our tests."], "caution": "Some of these results are doubtful; see the notes after them.", "structure": {"cell": {"a": 6.854, "b": 9.43, "c": 10.658, "alpha": 97.63, "beta": 99.06, "gamma": 110.28}, "sites": [["C", "2i", 0.0072, 0.128, 0.2227], ["C", "2i", 0.0092, 0.2872, 0.273], ["C", "2i", 0.04, 0.3042, 0.5975], ["C", "2i", 0.0552, 0.1728, 0.8994], ["C", "2i", 0.1371, 0.922, 0.1826], ["C", "2i", 0.1733, 0.0714, 0.2455], ["C", "2i", 0.1871, 0.9708, 0.8579], ["C", "2i", 0.2206, 0.1187, 0.9188], ["C", "2i", 0.2508, 0.1627, 0.6047], ["C", "2i", 0.3864, 0.4163, 0.7283], ["C", "2i", 0.3924, 0.1501, 0.3342], ["C", "2i", 0.4198, 0.2837, 0.6917], ["H", "2i", 0.1668, 0.5831, 0.4188], ["H", "2i", 0.1743, 0.5297, 0.7092], ["H", "2i", 0.2588, 0.7716, 0.5131], ["H", "2i", 0.2658, 0.8808, 0.1999], ["H", "2i", 0.2664, 0.0541, 0.5716], ["H", "2i", 0.3149, 0.9285, 0.8725], ["H", "2i", 0.3352, 0.3411, 0.3688], ["H", "2i", 0.4303, 0.7267, 0.2731], ["H", "2i", 0.5031, 0.5179, 0.7948], ["O", "2i", 0.157, 0.6894, 0.7619], ["O", "2i", 0.1775, 0.3911, 0.346], ["O", "2i", 0.4589, 0.296, 0.3864], ["O", "2i", 0.4952, 0.9245, 0.6434], ["N", "2i", 0.0659, 0.1716, 0.5584], ["N", "2i", 0.1438, 0.6831, 0.4454], ["N", "2i", 0.1985, 0.4257, 0.681], ["Cl", "2i", 0.0873, 0.3557, 0.9741], ["Cl", "2i", 0.4661, 0.2308, 0.017]], "relaxed_in": "r²SCAN+rVV10", "starting_structure": "a measured one from the Crystallography Open Database"}, "values": {"filled_shells": {"C 2p": {"electrons_per_atom": 2.5, "centre_eV": -5.25, "lower_mark_eV": -9.8, "upper_mark_eV": -1.1}, "H 1s": {"electrons_per_atom": 0.6, "centre_eV": -6.66, "lower_mark_eV": -10.5, "upper_mark_eV": -3.6}, "O 2p": {"electrons_per_atom": 4.7, "centre_eV": -3.19, "lower_mark_eV": -7.8, "upper_mark_eV": -0.7}, "N 2p": {"electrons_per_atom": 3.9, "centre_eV": -5.05, "lower_mark_eV": -10.6, "upper_mark_eV": -0.4}, "Cl 3p": {"electrons_per_atom": 5.0, "centre_eV": -3.23, "lower_mark_eV": -6.7, "upper_mark_eV": -1.3}}, "shares_within_0.3_eV_of_the_valence_band_top_percent": {"N 2p": 58, "C 2p": 36, "O 2p": 4, "Cl 3p": 1, "the rest": 1}, "shares_within_0.3_eV_of_the_conduction_band_bottom_percent": {"C 2p": 70, "O 2p": 16, "N 2p": 6, "Cl 3p": 3, "the rest": 4}, "shares_of_the_highest_filled_state_percent": {"N 2p": 61, "C 2p": 35, "O 2p": 3, "the rest": 1}, "shares_of_the_lowest_empty_state_percent": {"C 2p": 69, "O 2p": 13, "N 2p": 9, "Cl 3p": 3, "the rest": 6}}, "ground_state": {"method": "r²SCAN+rVV10", "program": "our DFT code", "energy_above_hull_meV_per_atom": 245, "magnetic_order": "none"}, "notes_on_the_results": {"notes": ["What a shell has below the lowest energy that is counted, as in the 2s bands of N, O and F, is left out, so its count can be short. That limit may run through a band here, so the marks and centres of H 1s and N 2p may depend on it."]}, "run_times": {"this_property": ["Our DFT code, r²SCAN+rVV10 single point with density of states (60 atoms, 36 k-points, 378-point k-mesh for the density of states): 2.5 min on 16 vCPUs (AMD EPYC)."]}}